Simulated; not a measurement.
{"formula": "Sr2Pd6SnB", "space_group": "R-3m", "property": "Mössbauer parameters", "of": {"nucleus": "119Sn"}, "method": {"name": "r²SCAN", "program": "dft", "known_error": "In our tests its isomer shifts missed 27 measured ones by 0.12 mm/s on average, and its splittings were typically a quarter off, and too large for tin(II)."}, "notes": ["The parameters are for atoms at rest. Velocities are for the γ ray of 23.87 keV. The splitting has the sign of eQVzz, for the excited level's tabulated quadrupole moment Q of −132 mb (Stone, IAEA, INDC(NDS)-0833, 2021).", "The isomer shift is against CaSnO₃ or SnO₂, from the density at the nucleus by a straight line that is fitted to the measured shifts of 27 sites. How well it ranks similar crystals hasn't been tested.", "Spin–orbit coupling is left out, which can move the gradients at and beside Sn. In our tests it moved some heavy elements' by next to nothing, and Bi's in Bi₂Se₃ by over half."], "values": {"sites": {"Sn": {"isomer_shift_mm_per_s": 1.64, "quadrupole_splitting_mm_per_s": 1.89, "Vzz_1e21_V_per_m2": -22.8, "asymmetry": 0, "Vzz_axis": "along c"}}}, "structure": {"cell": {"a": 5.911, "c": 19.389}, "sites": [["Sr", "6c", 0, 0, 0.2749], ["Pd", "18h", 0.1595, 0.8405, 0.1097], ["Sn", "3a", 0, 0, 0], ["B", "3b", 0, 0, 0.5]], "relaxed_in": "r²SCAN", "starting_structure": "a calculated one from the Alexandria database"}, "ground_state": {"method": "r²SCAN", "program": "dft", "energy_above_hull_meV_per_atom": 11, "magnetic_order": "none"}, "notes_on_the_results": {"notes": ["By Löwdin's projections, Sn's valence shell holds 1.28 s and 2.93 p electrons, of which the p orbital along the axis of Vzz holds 1.13 electrons, and the two across it 0.90 each on average. These counts move charge from anions to cations, so they compare only between sites with like neighbours, and to about 0.03 electron. In our tests such counts followed large changes of a gradient, but not always those of about 10%. In a few test crystals an s electron was worth about +3.6 mm/s of shift, and a p electron −0.4."]}, "run_times": {"this_property": ["r²SCAN single point with electric field gradients, 2 runs (10 atoms): 12 s (11×11×11 k-mesh) and 16 s (1,960 k-points) on 16 vCPUs (AMD EPYC).", "r²SCAN single point (10 atoms, 675 k-points): 29 s on 4 vCPUs (AMD EPYC).", "Together these used 9.4 vCPU-minutes."]}}